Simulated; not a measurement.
{"formula": "Fe13Ti7O30", "space_group": "P1", "property": "relaxed structure and formation energy", "method": {"name": "r²SCAN+U (U = 2.5 eV on Fe and 1.4 eV on Ti)", "program": "dft", "known_error": "On oxides and halides with a U in our tests, it missed measured formation enthalpies by 0.03 eV per atom and volumes by 1% on average. Its competing phases and elements may have used any of our builds. Put on one zero, their energies agreed within 0.13 meV per atom in nine of ten, but about one magnetic run in fifty ended in another state."}, "notes": ["A learned potential took the relaxation's first steps, and DFT finished it. No distortion of lower symmetry was looked for, except any that an order of spins or orbitals brings, so the crystal may be unstable against one.", "The hull is built from a list of measured and predicted phases of these elements, in the same method. Most of those were relaxed by a learned potential and then loosely by DFT, which in a few left the potential's cell as it was.", "The energies of the metals with a U, and of O₂, F₂ and Cl₂, each have a shift that is fitted to measured formation enthalpies.", "A label such as Fe1 counts that element's sites, in the structure's order.", "The formation energy is relative to Fe's fitted energy, Ti's fitted energy and O₂'s fitted energy.", "In our tests on oxides, the gap in r²SCAN with a U missed measured ones by 0.5 eV on average, and was about as often too wide as too narrow.", "r²SCAN+U can choose the wrong magnetic order, or give one to a crystal that really has none."], "caution": "Some of these results are doubtful; see the notes after them.", "structure": {"cell": {"a": 5.089, "b": 5.484, "c": 21.198, "alpha": 93.97, "beta": 90.04, "gamma": 117.63}, "sites": [["Fe", "1a", 0, 0, 0], ["Fe", "1a", -0.0089, 0.9932, 0.1416], ["Fe", "1a", 0.0829, 0.1921, 0.4433], ["Fe", "1a", 0.0914, 0.1955, 0.3012], ["Fe", "1a", 0.2009, 0.4022, 0.7423], ["Fe", "1a", 0.2886, 0.5914, 0.0452], ["Fe", "1a", 0.3927, 0.7841, 0.3449], ["Fe", "1a", 0.5018, -0.0102, 0.6453], ["Fe", "1a", 0.5844, 0.1955, 0.9434], ["Fe", "1a", 0.7029, 0.3918, 0.2438], ["Fe", "1a", 0.7961, 0.591, 0.5459], ["Fe", "1a", 0.8987, 0.7979, 0.8411], ["Fe", "1a", 0.8966, 0.8076, 0.6983], ["Ti", "1a", 0.1991, 0.4039, 0.5994], ["Ti", "1a", 0.2995, 0.6113, 0.906], ["Ti", "1a", 0.4031, 0.8093, 0.2065], ["Ti", "1a", 0.5027, 0.0007, 0.5011], ["Ti", "1a", 0.6065, 0.2109, 0.8026], ["Ti", "1a", 0.6957, 0.4068, 0.102], ["Ti", "1a", 0.7944, 0.6049, 0.4014], ["O", "1a", -0.0063, 0.6519, 0.1794], ["O", "1a", 0.0228, 0.7517, 0.0613], ["O", "1a", 0.0325, 0.3605, 0.9576], ["O", "1a", 0.0513, 0.5001, 0.8237], ["O", "1a", 0.1472, 0.8908, 0.916], ["O", "1a", 0.16, 0.6397, 0.6837], ["O", "1a", 0.1933, 0.0484, 0.7837], ["O", "1a", 0.2096, 0.1688, 0.6619], ["O", "1a", 0.2506, 0.7553, 0.5588], ["O", "1a", 0.2573, 0.8873, 0.4265], ["O", "1a", 0.3112, 0.2709, 0.5282], ["O", "1a", 0.3669, 0.013, 0.281], ["O", "1a", 0.3954, 0.4428, 0.382], ["O", "1a", 0.4201, 0.5573, 0.2576], ["O", "1a", 0.4232, 0.161, 0.1566], ["O", "1a", 0.4603, 0.3131, 0.0293], ["O", "1a", 0.541, 0.6972, 0.124], ["O", "1a", 0.5408, 0.8167, 0.9805], ["O", "1a", 0.5531, 0.4554, 0.8786], ["O", "1a", 0.6309, 0.5631, 0.7602], ["O", "1a", 0.6323, 0.9647, 0.8565], ["O", "1a", 0.6419, 0.6734, 0.6253], ["O", "1a", 0.7323, 0.8322, 0.4822], ["O", "1a", 0.7493, 0.1104, 0.7307], ["O", "1a", 0.7968, 0.3639, 0.462], ["O", "1a", 0.7859, 0.225, 0.5826], ["O", "1a", 0.8199, 0.9497, 0.3632], ["O", "1a", 0.8357, 0.0873, 0.2165], ["O", "1a", 0.9456, 0.2443, 0.084], ["O", "1a", 0.9446, 0.5089, 0.3302]], "relaxed_in": "r²SCAN+U (U = 2.5 eV on Fe and 1.4 eV on Ti)", "before_relaxation": {"source": "a calculated one from the Materials Project", "space_group": "P1", "cell": {"a": 5.146, "b": 5.55, "c": 21.409, "alpha": 94.75, "beta": 90.04, "gamma": 117.46}, "sites": [["Fe", "1a", 0, 0, 0], ["Fe", "1a", 0.0035, 0.9879, 0.1402], ["Fe", "1a", 0.0941, 0.199, 0.4415], ["Fe", "1a", 0.1006, 0.1983, 0.2991], ["Fe", "1a", 0.2013, 0.3993, 0.742], ["Fe", "1a", 0.2972, 0.5854, 0.0447], ["Fe", "1a", 0.3984, 0.7884, 0.3431], ["Fe", "1a", 0.5049, 0.0001, 0.6419], ["Fe", "1a", 0.5994, 0.2007, 0.9421], ["Fe", "1a", 0.7103, 0.3968, 0.2414], ["Fe", "1a", 0.805, 0.5975, 0.543], ["Fe", "1a", 0.9002, 0.7924, 0.8411], ["Fe", "1a", 0.9047, 0.8065, 0.6991], ["Ti", "1a", 0.2104, 0.4101, 0.5989], ["Ti", "1a", 0.3058, 0.617, 0.9067], ["Ti", "1a", 0.4175, 0.8133, 0.2058], ["Ti", "1a", 0.5134, 0.0068, 0.4996], ["Ti", "1a", 0.6111, 0.2084, 0.8017], ["Ti", "1a", 0.7077, 0.4056, 0.1003], ["Ti", "1a", 0.7997, 0.6093, 0.3986], ["O", "1a", 0.0071, 0.6545, 0.1783], ["O", "1a", 0.0276, 0.7419, 0.0617], ["O", "1a", 0.0472, 0.3674, 0.9558], ["O", "1a", 0.0582, 0.5011, 0.8239], ["O", "1a", 0.1529, 0.8923, 0.9168], ["O", "1a", 0.1563, 0.6319, 0.6829], ["O", "1a", 0.1987, 0.0441, 0.7829], ["O", "1a", 0.2176, 0.1684, 0.6607], ["O", "1a", 0.2639, 0.7633, 0.5557], ["O", "1a", 0.2687, 0.8941, 0.425], ["O", "1a", 0.3272, 0.2801, 0.528], ["O", "1a", 0.377, 0.0185, 0.2789], ["O", "1a", 0.4016, 0.4455, 0.3791], ["O", "1a", 0.4239, 0.5597, 0.2552], ["O", "1a", 0.4358, 0.1667, 0.1543], ["O", "1a", 0.4628, 0.3061, 0.0277], ["O", "1a", 0.5501, 0.6952, 0.1231], ["O", "1a", 0.5522, 0.82, 0.981], ["O", "1a", 0.56, 0.4607, 0.8781], ["O", "1a", 0.638, 0.5602, 0.7603], ["O", "1a", 0.6442, 0.9728, 0.8554], ["O", "1a", 0.6488, 0.6884, 0.6256], ["O", "1a", 0.745, 0.8426, 0.4801], ["O", "1a", 0.7548, 0.1067, 0.7301], ["O", "1a", 0.8059, 0.3718, 0.458], ["O", "1a", 0.8075, 0.2396, 0.5791], ["O", "1a", 0.825, 0.9464, 0.3608], ["O", "1a", 0.8446, 0.0847, 0.2152], ["O", "1a", 0.9519, 0.2386, 0.0828], ["O", "1a", 0.9554, 0.513, 0.328]]}}, "values": {"formation_energy_eV_per_atom": -2.297, "energy_above_hull_meV_per_atom": 28, "band_gap_eV": 0.78, "gap_is_direct": true, "least_direct_gap_eV": 0.78, "density_g_per_cm3": 4.9, "volume_Å3_per_atom": 10.45, "magnetic_order": "ferrimagnetic", "kind_of_order_is_decided_in_this_method": true, "net_moment_μB_per_formula_unit": 4.0, "dimensions_of_bonding": 3, "is_polar": true, "nearest_neighbours_Å": {"Ti–O": 1.83, "Fe–O": 1.89}, "neighbours": {"Fe1, Fe3, Fe4, Fe8, Fe9, Fe10 and Fe11": "6 O at 1.97 to 2.28 Å [FeO₆ octahedron, uneven bonds, angles 75 to 107°]", "Fe2, Fe5, Fe6, Fe7, Fe12 and Fe13": "6 O at 1.89 to 2.26 Å [FeO₆ octahedron, uneven bonds, angles 74 to 108°]", "Ti1, Ti2, Ti3, Ti4, Ti5, Ti6 and Ti7": "6 O at 1.83 to 2.23 Å [TiO₆ octahedron, uneven bonds, angles 75 to 105°]", "O1, O4, O9, O17, O19 and O25": "2 Ti at 1.89 to 2.14 Å and 2 Fe at 1.99 to 2.19 Å", "O2, O5, O20, O27 and O28": "3 Fe at 1.92 to 2.14 Å and 1 Ti at 2.01 to 2.14 Å", "O3, O7, O8, O12, O13, O14, O16, O18, O24, O29 and O30": "1 Ti at 1.83 to 1.93 Å and 3 Fe at 1.95 to 2.26 Å", "O6 and O22": "3 Fe at 1.89 to 2.18 Å and 1 Ti at 2.09 to 2.20 Å", "O10, O11, O23 and O26": "2 Ti (1 at 1.83 to 1.89 and 1 at 2.15 to 2.17 Å) and 2 Fe at 2.00 to 2.28 Å", "O15 and O21": "2 Ti (1 at 1.88 to 1.89 and 1 at 2.22 to 2.23 Å) and 2 Fe (1 at 1.97 and 1 at 2.24 to 2.25 Å)"}, "shortest_distances_of_other_pairs_Å": {"Fe–Ti": 2.88, "Fe–Fe": 2.88, "Ti–Ti": 3.7}, "lowest_mixture_of_other_formulas": [{"formula": "FeTiO3", "space_group": "P-1", "share_of_atoms": 0.7, "formation_energy_eV_per_atom": -2.592, "structure_is_from": "the Materials Project"}, {"formula": "Fe2O3", "space_group": "R-3c", "share_of_atoms": 0.3, "formation_energy_eV_per_atom": -1.703, "structure_is_from": "the Materials Project"}], "energy_above_that_mixture_meV_per_atom": 28}, "notes_on_the_results": {"notes": ["Through its 6 O, each Fe shares faces with 0 to 1 Fe and 0 to 1 Ti, edges with 0 to 3 Fe and 0 to 3 Ti, and corners with 3 to 8 Fe (Fe–O–Fe 116 to 135°) and 1 to 6 Ti. Through its 6 O, each Ti shares a face with 1 Fe, edges with 3 Fe, and corners with 3 to 6 Fe and 3 to 6 Ti (Ti–O–Ti 131 to 142°).", "No other structure of this formula was found to lie lower.", "Occupations of the d shells' natural orbitals, out of 1 for each spin, with U = 2.5 eV on Fe and 1.4 eV on Ti: Fe1, majority 1.00 × 2, 0.99, 0.98 × 2 and minority 0.97, 0.13, 0.08, 0.04 × 2; Fe2, majority 1.00 × 3, 0.99 × 2 and minority 0.27, 0.24, 0.11 × 2, 0.09; Fe3, majority 1.00 × 2, 0.99 × 2, 0.98 and minority 0.95, 0.13, 0.09, 0.04 × 2; Fe4, majority 1.00 × 2, 0.99, 0.98 × 2 and minority 0.97, 0.13, 0.09, 0.04 × 2. Other sites are left out.", "The electrons with a U may settle in several states, and this is the lowest that a search found in this cell.", "The band gap is direct, at the zone-boundary point k = (0.5, −0.5, 0.5). Both edges of the gap belong to the minority spin. The valence bands are as high at a point near k = (−0.25, 0.39, 0.34), to within 0.01 eV. The conduction bands are as low at the zone-boundary point k = (0, 0, 0.5), to within 0.01 eV. Here k is in the reciprocal axes of the conventional cell."]}, "run_times": {"relaxation_and_ground_state": ["The learned potential PET-OMat, first guess at the structure, which DFT may not use (50 atoms): 18 s on 4 vCPUs (AMD EPYC).", "r²SCAN+U single point (50 atoms, 30 k-points, spin-polarised): 14 s on one H100 GPU.", "r²SCAN+U single point, 3 runs (50 atoms, spin-polarised): from 4.1 min (30 k-points) to 7.3 min (128 k-points) on 16 vCPUs (AMD EPYC), summing to 16 min.", "r²SCAN+U single point (50 atoms, 30 k-points, spin-polarised): 11 min on 4 vCPUs (Intel Xeon).", "r²SCAN+U search for the lowest filling of the orbitals (50 atoms, 9 k-points, spin-polarised, light settings): 6.6 min on one H100 GPU.", "r²SCAN+U search for the lowest filling of the orbitals (50 atoms, 9 k-points, spin-polarised, light settings): 2.5 min on 16 vCPUs (Intel Xeon).", "r²SCAN+U relaxation (50 atoms, 48 k-points, spin-polarised, 8 steps): 6.3 min on 16 vCPUs (AMD EPYC).", "r²SCAN+U single point, 59 runs: from 27 s (50 atoms, 16 k-points, spin-polarised, light settings) to 13 min (100 atoms, 24 k-points, spin-polarised, light settings) on 16 vCPUs, summing to 5.6 h.", "r²SCAN+U relaxation (50 atoms, 48 k-points, spin-polarised, 9 steps): 10 min on 16 vCPUs (Intel Xeon).", "r²SCAN+U single point with band energies, 2 runs (50 atoms, 84 k-points, spin-polarised): 6.1 min (bands at 37 k-points) and 7.6 min (bands at 127 k-points) on 16 vCPUs (Intel Xeon).", "Together these used 103 vCPU-hours and 6.8 min of an H100."]}}